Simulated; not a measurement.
{"formula": "Cu5AgAu2", "space_group": "Pbam", "property": "orbital make-up of the electronic states", "method": {"name": "r²SCAN, with Löwdin's projections of the states", "program": "our DFT code", "known_error": "In our tests on 61 crystals, our DFT code and VASP agreed within 0.05 eV on a centre and 1 point on a share nine times in ten, but another choice of orbitals often changes a share by 10 to 60% of itself, and typically moves a centre by 0.1 eV, or by 0.3 for an early metal's d and 0.7 for a metal's p."}, "notes": ["Our DFT code projects the states on free atoms' orbitals, made orthogonal by Löwdin's method, and our own script averages over energy, so counts and shares are approximate.", "A shell's centre is the mean energy of the middle 80% of its filled states, over all its element's atoms, and its marks are the means around their 10% and 90% points. Its count includes its share of the bonds, so a formally empty shell has one too.", "Energies are from the Fermi level, and states are counted down to −12 eV. A shell may have gaps between its marks, so its centre is a mean and needn't be a level. Weight in a distant band can pull a mark far out, and the centre too.", "Densities of states are of both spins, and are converged to about 5%, except beside narrow peaks and in dips. Those at the Fermi level are averaged over about 0.1 eV, so beside a steep edge they take in its tail.", "These states are calculated without spin–orbit coupling, which would split Au 5d."], "caution": "Some of these results are doubtful; see the notes after them.", "structure": {"cell": {"a": 5.348, "b": 10.667, "c": 3.858}, "sites": [["Cu", "2a", 0, 0, 0], ["Cu", "4g", 0.0258, 0.2441, 0], ["Cu", "4h", 0.2394, 0.6252, 0.5], ["Ag", "2c", 0, 0.5, 0], ["Au", "4h", 0.2288, 0.8692, 0.5]], "relaxed_in": "r²SCAN", "starting_structure": "a calculated one from the Alexandria database"}, "values": {"filled_shells": {"Cu 3d": {"electrons_per_atom": 9.8, "centre_eV": -2.64, "lower_mark_eV": -4.3, "upper_mark_eV": -1.8}, "Ag 4d": {"electrons_per_atom": 9.8, "centre_eV": -5.18, "lower_mark_eV": -6.6, "upper_mark_eV": -3.0}, "Au 5d": {"electrons_per_atom": 9.7, "centre_eV": -5.09, "lower_mark_eV": -6.5, "upper_mark_eV": -2.4}}, "states_at_the_fermi_level_per_eV_per_atom": 0.27, "mean_states_per_eV_per_atom_in_ranges_from_the_fermi_level": {"−1.5 to 0 eV": 0.31, "−0.3 to 0 eV": 0.26, "0 to 0.3 eV": 0.26, "0 to 1.5 eV": 0.26}, "shares_at_the_fermi_level_percent": {"Cu 3d": 22, "Au 5d": 8, "Ag 4d": 2, "the rest": 68}, "states_at_the_fermi_level_per_eV_per_atom_of_its_element": {"Cu 3d": 0.095, "Ag 4d": 0.047, "Au 5d": 0.086}}, "ground_state": {"method": "r²SCAN", "program": "our DFT code", "energy_above_hull_meV_per_atom": 37, "magnetic_order": "none"}, "notes_on_the_results": {"notes": ["Within 1.5 eV of the Fermi level the density of states, per eV and atom and averaged over about 0.1 eV, is highest (0.56) at the lower end of that range. Within 1.5 eV of the Fermi level it is lowest (0.24) at the upper end of that range.", "The rest of the states lies in shells that aren't named, such as most elements' outer s, or in no orbital, as between the atoms. At the Fermi level it is so large that the named shells are a poor description. Most metals' empty p shells aren't projected on, so their neighbours' counts and shares take in part of that weight."]}, "run_times": {"this_property": ["Our DFT code, r²SCAN single point with density of states (16 atoms, 252 k-points, 1,224-point k-mesh for the density of states): 90 s on 16 vCPUs (Intel Xeon)."]}}